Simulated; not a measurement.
{"formula": "YCuSc4S8", "space_group": "R3m", "property": "infrared spectrum", "method": {"name": "r²SCAN, from the harmonic vibrations at Γ and the Born charges", "program": "dft", "known_error": "In our tests of r²SCAN on 200 measured infrared and Raman lines of 41 crystals, half of the frequencies were within 1.6% and nine in ten within 7%, soft ones worst, but no intensity was compared with a measurement."}, "notes": ["By symmetry, the optical modes are 10A1 + 13E, seen in both Raman and infrared spectra; and 3A2, seen in neither.", "Only a few kinds of bond are examined in naming a mode's motion, so it may also stretch others.", "The lines are at their harmonic, transverse frequencies. Stability away from Γ wasn't calculated. Intensities are areas, averaged over directions and for a mole of the formula as it's written. A relative one has the largest as 100, and is null where symmetry forbids the line. Brackets give the direction of the field that is absorbed. Only the main shares of the kinetic energy are given.", "The remaining notes are on the crystal's structure and ground state.", "r²SCAN puts Cu's and Ag's filled d levels too high, so such a compound's gap is typically 0.6 to 1.1 eV too narrow, and can close."], "caution": "Some of these results are doubtful; see the notes after them.", "structure": {"cell": {"a": 7.514, "c": 18.764}, "sites": [["Y", "3a", 0, 0, 0], ["Cu", "3a", 0, 0, 0.3724], ["Sc", "3a", 0, 0, 0.6245], ["Sc", "9b", 0.1744, 0.8256, 0.8285], ["S", "3a", 0, 0, 0.243], ["S", "3a", 0, 0, 0.7562], ["S", "9b", 0.1652, 0.8348, 0.0855], ["S", "9b", 0.1726, 0.8274, 0.5735]], "relaxed_in": "r²SCAN", "starting_structure": "a calculated one from the Alexandria database"}, "values": {"infrared_active_lines": 23, "strongest_line_cm-1": 229, "its_intensity_km_per_mol": 1463, "total_intensity_km_per_mol": 8511, "highest_polar_longitudinal_frequency_cm-1": 398, "lines": [{"frequency_cm-1": 80, "symmetry": "E (⊥ c)", "relative_intensity": 0, "raman_active": true, "kinetic_energy": "Y 43%, S 29%, Sc 25%"}, {"frequency_cm-1": 83, "symmetry": "A1 (∥ c)", "relative_intensity": 1, "raman_active": true, "kinetic_energy": "Cu 84%"}, {"frequency_cm-1": 97, "symmetry": "A2", "relative_intensity": null, "raman_active": false, "kinetic_energy": "Sc 60%, S 40%"}, {"frequency_cm-1": 104, "symmetry": "E (⊥ c)", "relative_intensity": 2, "raman_active": true, "kinetic_energy": "Cu 79%"}, {"frequency_cm-1": 124, "symmetry": "A1 (∥ c)", "relative_intensity": 1, "raman_active": true, "kinetic_energy": "Sc 39%, S 34%, Y 25%"}, {"frequency_cm-1": 132, "symmetry": "E (⊥ c)", "relative_intensity": 0, "raman_active": true, "kinetic_energy": "Sc 56%, S 41%"}, {"frequency_cm-1": 148, "symmetry": "E (⊥ c)", "relative_intensity": 1, "raman_active": true, "kinetic_energy": "Sc 64%, S 23%"}, {"frequency_cm-1": 194, "symmetry": "A2", "relative_intensity": null, "raman_active": false, "kinetic_energy": "S 100%"}, {"frequency_cm-1": 197, "symmetry": "E (⊥ c)", "relative_intensity": 0, "raman_active": true, "kinetic_energy": "S 99%"}, {"frequency_cm-1": 202, "symmetry": "A1 (∥ c)", "relative_intensity": 5, "raman_active": true, "kinetic_energy": "S 61%, Sc 24%"}, {"frequency_cm-1": 207, "symmetry": "E (⊥ c)", "relative_intensity": 13, "raman_active": true, "kinetic_energy": "S 84%"}, {"frequency_cm-1": 222, "symmetry": "E (⊥ c)", "relative_intensity": 63, "raman_active": true, "kinetic_energy": "S 75%, Sc 18%"}, {"frequency_cm-1": 227, "symmetry": "A1 (∥ c)", "relative_intensity": 79, "raman_active": true, "kinetic_energy": "S 64%, Y 28%"}, {"frequency_cm-1": 229, "symmetry": "E (⊥ c)", "relative_intensity": 100, "raman_active": true, "kinetic_energy": "S 53%, Sc 42%", "motion": "stretches Sc–S"}, {"frequency_cm-1": 233, "symmetry": "A2", "relative_intensity": null, "raman_active": false, "kinetic_energy": "S 60%, Sc 40%", "motion": "stretches Sc–S"}, {"frequency_cm-1": 238, "symmetry": "E (⊥ c)", "relative_intensity": 55, "raman_active": true, "kinetic_energy": "S 56%, Sc 42%", "motion": "stretches Sc–S"}, {"frequency_cm-1": 261, "symmetry": "E (⊥ c)", "relative_intensity": 0, "raman_active": true, "kinetic_energy": "S 82%", "motion": "stretches Sc–S"}, {"frequency_cm-1": 274, "symmetry": "E (⊥ c)", "relative_intensity": 3, "raman_active": true, "kinetic_energy": "S 90%"}, {"frequency_cm-1": 277, "symmetry": "A1 (∥ c)", "relative_intensity": 3, "raman_active": true, "kinetic_energy": "S 72%, Sc 27%"}, {"frequency_cm-1": 286, "symmetry": "A1 (∥ c)", "relative_intensity": 8, "raman_active": true, "kinetic_energy": "S 59%, Sc 39%"}, {"frequency_cm-1": 326, "symmetry": "E (⊥ c)", "relative_intensity": 91, "raman_active": true, "kinetic_energy": "S 54%, Sc 39%", "motion": "stretches Sc–S"}, {"frequency_cm-1": 327, "symmetry": "A1 (∥ c)", "relative_intensity": 62, "raman_active": true, "kinetic_energy": "Sc 54%, S 45%", "motion": "stretches Sc–S"}, {"frequency_cm-1": 339, "symmetry": "A1 (∥ c)", "relative_intensity": 19, "raman_active": true, "kinetic_energy": "S 59%, Sc 41%", "motion": "stretches Sc–S"}, {"frequency_cm-1": 346, "symmetry": "E (⊥ c)", "relative_intensity": 67, "raman_active": true, "kinetic_energy": "S 59%, Sc 40%", "motion": "stretches Sc–S"}, {"frequency_cm-1": 350, "symmetry": "A1 (∥ c)", "relative_intensity": 1, "raman_active": true, "kinetic_energy": "S 69%, Sc 26%", "motion": "stretches Sc–S"}, {"frequency_cm-1": 373, "symmetry": "A1 (∥ c)", "relative_intensity": 5, "raman_active": true, "kinetic_energy": "S 88%", "motion": "stretches Sc–S"}]}, "ground_state": {"method": "r²SCAN", "program": "dft", "energy_above_hull_meV_per_atom": 65, "magnetic_order": "none"}, "notes_on_the_results": {"notes": ["The second strongest line, at 326 cm⁻¹, is 91% as strong as the strongest, so a small error could make them change places.", "The Born charges, as means over directions and each element's atoms, are 3.75 for Y, 0.99 for Cu, 3.66 for Sc and −2.42 for S. A line's dipole needn't follow from the mean Born charges, since their principal values run from 3.23 to 4.78 for Y and from −3.42 to −2.01 for S."]}, "run_times": {"this_property": ["r²SCAN DFPT Γ-point phonons, permittivity and Born charges with their ground state (14 atoms, 4×4×4 k-mesh, further k-points of its own for the field's response): 87 s on 16 vCPUs (Intel Xeon)."]}}